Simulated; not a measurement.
{"formula": "LiTlFeBr4", "space_group": "I-4", "property": "band gap", "method": {"name": "HSE06, without phonons or spin–orbit coupling, but for the values that name the coupling", "program": "dft", "known_error": "In our tests on 44 magnetic insulators of 3d metals, HSE06 missed the measured gap, mostly an edge of absorption, by 0.7 eV on average, and was usually too wide."}, "notes": ["Whether the gap is direct is judged in the zone of the magnetic cell, which is twice as large as the crystal's primitive cell and folds its bands.", "Excitations within a partly filled d shell can absorb light far below this gap.", "That is with the moments along c, and is only an estimate, since a magnet's band edges may be other states in the two methods.", "The remaining notes are on the crystal's structure and ground state.", "r²SCAN+U+rVV10 can choose the wrong magnetic order, or give one to a crystal that really has none."], "values": {"band_gap_eV": 3.58, "gap_type": "indirect", "least_direct_gap_eV": 3.62, "band_gap_with_spin_orbit_eV": 3.53, "sizes_of_the_largest_moments_within_atomic_spheres_μB": {"Fe": 3.58}}, "structure": {"cell": {"a": 7.17, "c": 8.355}, "sites": [["Li", "2a", 0, 0, 0], ["Tl", "2b", 0, 0, 0.5], ["Fe", "2c", 0, 0.5, 0.25], ["Br", "8g", 0.1873, 0.2238, 0.1647]], "relaxed_in": "r²SCAN+U+rVV10 (U = 2.5 eV on Fe)", "starting_structure": "a calculated one from the Alexandria database"}, "ground_state": {"method": "r²SCAN+U+rVV10", "program": "dft", "energy_above_hull_meV_per_atom": 76, "band_gap_eV": 2.87, "band_gap_with_spin_orbit_eV": 2.82, "magnetic_order": "antiferromagnetic"}, "notes_on_the_results": {"notes": ["The gap with spin–orbit coupling is HSE06's, less the 0.05 eV that the coupling takes from the gap in r²SCAN+U+rVV10 on this structure."]}, "run_times": {"this_property": ["HSE06 single point with band energies (14 atoms, 18 k-points, bands at 4 k-points, spin-polarised): 67 s on 16 vCPUs (Intel Xeon)."]}}